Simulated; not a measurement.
{"formula": "Hf3N4", "space_group": "I-43d", "property": "relaxed structure and ground state", "method": {"name": "B3LYP", "program": "dft", "in_general": "The crystal is relaxed with density functional theory in a plane-wave PAW code, using B3LYP, a hybrid functional that was fitted to molecules, with a fifth of exact exchange, with spin. DFT starts from a learned potential's guess (PET-MAD or PET-OMat) where that lies near the starting structure, and from the starting structure too where the guess goes far. A few collinear magnetic orders are tried wherever a moment survives, and the relaxation keeps the starting symmetry unless such an order lowers it. All this is at 0 K, for perfectly ordered crystals, without zero-point energy, spin–orbit coupling, a Hubbard U or long-range dispersion forces. Here r²SCAN relaxes each crystal first and searches its magnetic orders. B3LYP then relaxes it again on a coarser k-mesh, and its energy is corrected to the usual mesh by the change that r²SCAN shows between the two. In HSE06, where we tested it, that leaves an error of about 2 meV per atom in an insulator, and up to 20 in a metal. Where both functionals give a crystal no moments and a gap of over 0.15 eV, and r²SCAN shows that the coarser mesh displaces its structure, that is corrected in the same way."}, "structure": {"cell": {"a": 6.791}, "sites": [["Hf", "12a", 0.375, 0, 0.25], ["N", "16c", 0.0601, 0.0601, 0.0601]], "relaxed_in": "B3LYP", "starting_structure": "a measured one from the Crystallography Open Database", "before_relaxation": {"space_group": "I-43d", "cell": {"a": 6.701}, "sites": [["Hf", "12a", 0.375, 0, 0.25], ["N", "16c", 0.063, 0.063, 0.063]]}}, "values": {"volume_Å3_per_atom": 11.19, "density_g_per_cm3": 12.54, "formation_energy_eV_per_atom": -1.599, "band_gap_eV": 2.46, "least_direct_gap_eV": 2.46, "magnetic_order": "none"}, "measured": ["Measured at an unlisted temperature: a = 6.701 Å (Zerr et al., Nature Materials, 2003; COD 1533300). That crystal was made under high pressure. The relaxed volume is 4.1% larger. In the measured cell, the relaxed fractional coordinates put every atom within 0.04 Å of its measured place."], "notes_on_the_results": {"notes": ["Relaxed Hf₃N₄: space group I-43d, 14 atoms in the primitive cell, 11.19 Å³ per atom, 12.54 g/cm³", "Neighbours: Hf has 8 N (4 at 2.19 and 4 at 2.53 Å) and 12 Hf (8 at 3.18 and 4 at 3.80 Å). N has 6 Hf (3 at 2.19 and 3 at 2.53 Å).", "Formation energy: −1.599 eV per atom, from hcp Hf (space group P6_3/mmc) and N₂ molecules.", "Magnetism: no moments.", "r²SCAN had relaxed the crystal to 10.78 Å³ per atom.", "Band gap (B3LYP): 2.46 eV, direct, at Γ. On this structure r²SCAN's gap is 1.42 eV, and direct."]}, "run_times": {"this_calculation": ["r²SCAN single point, 4 runs (14 atoms): from 7 s (32 k-points) to 15 s (256 k-points) on 4 vCPUs (Intel Xeon), summing to 41 s.", "r²SCAN relaxation (14 atoms, 4×4×4 k-mesh, 4 steps): 6 s on 4 vCPUs (Intel Xeon).", "B3LYP relaxation (14 atoms, 32 k-points, 6 steps): 76 s on 16 vCPUs (Intel Xeon).", "r²SCAN single point with band energies, 2 runs (14 atoms, 4×4×4 k-mesh): 5 s (bands at 2 k-points) and 11 s (bands at 32 k-points) on 4 vCPUs (Intel Xeon).", "B3LYP single point with band energies (14 atoms, 5×5×5 k-mesh, bands at 1 k-point): 52 s on 16 vCPUs (Intel Xeon).", "Together these used 38 vCPU-minutes."]}}